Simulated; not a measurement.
{"formula": "BHSe", "space_group": "C2/m", "property": "refractive index and optical absorption", "method": {"name": "r²SCAN+rVV10 by independent particles, moved to HSE06's gap, without excitons, local fields, phonons or spin–orbit coupling", "program": "dft", "known_error": "In our tests on 54 crystals with direct gaps over 1.2 eV, it missed the refractive index measured below the gap by 3% on average, while Abbe numbers were about a quarter too high, and absorption near the edge was often only half the measured."}, "notes": ["Local fields would lower the index and the absorption most for light polarised perpendicular to its chains.", "The onsets share the error of HSE06's gap. In our tests on 150 semiconductors to which it gave 1 to 4 eV, HSE06 missed the measured gap by 0.3 eV on average, and was up to about 1 eV too narrow in ionic ones.", "Coordinates of k are in the reciprocal axes of the conventional cell.", "The remaining notes are on the crystal's structure and ground state.", "The gap in r²SCAN+rVV10 is typically 20 to 30% too narrow, by our tests."], "values": {"refractive_index_at_long_wavelengths": 2.14, "electronic_permittivity": 4.58, "refractive_index_at_589_nm": 2.2, "refractive_index_at_589_nm_by_polarisation": {"at 33° from c": 2.0, "at 33° from a": 2.19, "along b": 2.41}, "birefringence_at_long_wavelengths": 0.363, "birefringence_at_589_nm": 0.405, "abbe_number": 26, "onset_of_direct_absorption_at_1_per_μm_eV": 3.63, "onset_above_band_gap_eV": 0.37, "onset_of_direct_absorption_at_10_per_μm_eV": 5.58, "direct_absorption_at_589_nm_per_μm": 0, "efficiency_of_an_ideal_solar_cell_0.5_μm_thick_by_direct_absorption_percent": 0.9}, "structure": {"cell": {"a": 11.121, "b": 3.261, "c": 4.867, "beta": 90.52}, "sites": [["B", "4i", 0.1549, 0, 0.435], ["H", "4i", 0.0764, 0, 0.2671], ["Se", "4i", 0.336, 0, 0.3006]], "relaxed_in": "r²SCAN+rVV10", "starting_structure": "a calculated one from the Alexandria database"}, "ground_state": {"method": "r²SCAN+rVV10", "program": "dft", "energy_above_hull_meV_per_atom": 67, "magnetic_order": "none"}, "notes_on_the_results": {"notes": ["Every transition is moved up by 0.66 eV, which makes the least direct gap 3.30 eV, as in HSE06. The band gap in HSE06 is 3.27 eV, and without phonons nothing is absorbed between the two.", "The transition across r²SCAN+rVV10's least direct gap, at the zone-boundary point k = (1, 0, −0.5), is forbidden or nearly so: its Kane energy 2|p|²/m is under 0.01 eV. The first transition at that point whose mean Kane energy is 1 eV or more lies 2.30 eV higher.", "Direct absorption that is under 1 per μm, but can still matter in a thick piece, begins at the least direct gap of 3.30 eV.", "Some polarisation reaches 1 per μm at 3.56 eV, and at 4.16 eV all of them do, a spread of 0.60 eV. The first polarisation lies along b and the last at 14° from a, 90° apart.", "Up to 10 eV, the mean ε₂, smoothed by 0.1 eV, has peaks of 7.2 at 6.5 eV, 10 at 8.0 eV and 9.4 at 8.9 eV."]}, "run_times": {"this_property": ["HSE06 single point with band energies (6 atoms, 135 k-points, bands at 4 k-points): 10 s on 16 vCPUs (Intel Xeon).", "r²SCAN+rVV10 single point with independent-particle optics (6 atoms, 200 k-points, 100-point k-mesh for the optics, 40 bands, k·p interpolation between the k-points): 16 s on 4 vCPUs (AMD EPYC).", "r²SCAN+rVV10 single point with independent-particle optics (6 atoms, 200 k-points, 1 k-point for the optics, 11 empty bands): 7 s on 4 vCPUs (AMD EPYC).", "Together these used 4.2 vCPU-minutes."]}}